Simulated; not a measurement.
{"material": "A free film of cubic (Fm-3m) ZrO2 with (111) faces, 5 layers of cations thick, at -3% biaxial strain, bare", "series": ["A free film of cubic (Fm-3m) ZrO2 with (111) faces, 5 layers of cations thick, bare. What changes is the strain.", "A free film of ZrO2 with faces that come from the fluorite cube's {111}, 5 layers of cations thick, at -3% biaxial strain, bare. What changes is the phase and its face.", "A free film of a compound in the phase cubic (Fm-3m) with (111) faces, 5 layers of cations thick, at -3% biaxial strain, bare. What changes is the compound."], "method": "Plane-wave PAW DFT in VASP 6.6.1, with static nuclei and a 600 eV cutoff, on a neutral periodic film of Zr20O40 with 14 Å of vacuum and a dipole correction. It was cut from the crystal's r²SCAN+rVV10 structure (indexed on a cell of 5.080, 5.080 and 5.080 Å at 90.0°, 90.0° and 90.0°), with a face of 6.968 × 6.968 Å at 60.0°. Energies are on a 1×2 k-mesh that is shifted off Γ. Levels are on a 2×2 one with Γ, which can miss a band's edge, and so are HSE06's energies, as differences from r²SCAN+rVV10's. One-shot HSE06 is HSE06's energy and levels on r²SCAN+rVV10's orbitals, without self-consistency. There is no vibrational energy, substrate or electrode. The learned potential PET-MAD, with an electrostatic term of ours, relaxed 232 arrangements of a face on 1 cut between the layers of cations, with the inside held, and then 16 whole films. It also relaxed 4 starts made from the forms that like films take at another thickness or strain, in a smaller cell or in a like compound. With steps from PET-MAD, r²SCAN+rVV10 relaxed 3 structures, and this is the lowest that keeps the phase. The others ended -0.55 and -0.55 eV from it. No larger cell was searched, and no other phase unless this film or a like one fell into it. It was held to the symmetry that it was cut with. The other functionals' values are single points on that structure and on its crystal's. By our own marks, a film keeps its phase if at most a twentieth of its middle layers' bonds break, as few are new, and as vectors they lie within 0.11 Å of the crystal's on average. A bond that moves by over 1.2 Å counts as broken.", "known_errors": ["r²SCAN+rVV10's bare surface energies, as means over Wulff shapes, against 17 measured on oxides, nearly all by calorimetry on powders: 28% off on average (our mark is 25%), and 7 are too large in size; the changes between them are 79% off (mark 50%), and 37 of 49 go the right way. This missed our marks. The measurements disagree too: monoclinic ZrO2 has 3.45 J/m² by its heat of solution (Radha et al., 2009), and 1.93 by that of adsorbing water (Drazin and Castro, 2015).", "r²SCAN+rVV10's shifts of the outer atoms, against 18 from diffraction on TiO2, Al2O3, MgO and ZnO: 64% off on average (our mark is 40%), and 12 are too large in size; 16 of 18 have the right sign. This missed our marks.", "The crystals' ionisation energies in HSE06, one-shot or self-consistent, against 9 from photoemission on oxides and GaN: 7% off on average (our mark is 10%), and 3 are too large in size; the changes between them are 71% off (mark 50%), and 24 of 27 go the right way. This missed our marks.", "A search with twice the effort, from another seed, found a lower form, by over 0.02 J/m², in 0 of 40 bare films that keep their phase. The largest gain was 0.00 J/m², or 0% of their mean surface energy.", "The records give the forms so found, but a film with no such start may have missed as much.", "In PBEsol, Quantum ESPRESSO's energies for each area differ from VASP's by 1.1% on average, in 82 of our bare films.", "On average over the 319 of our bare ZrO2 films that had both, one-shot HSE06 differs from self-consistent HSE06 by 0.2% in the energy for each area, +0.05 eV (+0.6%) in the ionisation energy and +0.12 eV (+2.4%) in the gap."], "thickness_at_the_crystal's_density_nm": 1.52, "r²SCAN+rVV10_phase": "Of the 64 bonds that its middle has as cut, it has broken 0, and it has made 0 new. As vectors they lie 0.00 Å from the crystal's. The coordination there is 7.9. So it keeps its phase, but only while its symmetry is held. Without its symmetry, the lowest film that was found lies 0.55 eV a cell (28 meV per cation) lower in r²SCAN+rVV10, at the same lattice. Of the 64 bonds that that one's middle has as cut, it has broken 0, and it has made 0 new. As vectors they lie 0.33 Å from the crystal's. The coordination there is 6.5. So it has left its phase, as it was cut. Of the compound's crystals that we calculated, each turned and strained to fit, the nearest to its middle is tetragonal (P4₂/nmc), with the atoms a root-mean-square 0.10 Å off, and the next is cubic P-43m (the rhombohedral R3m phase before any strain), at 0.20 Å.", "energies": {"about": "The film's energy over that of its crystal under the same strain, for the area of its two faces, so it's their mean.", "surface_energy_J_per_m2": {"r²SCAN+rVV10": 0.996, "r²SCAN": 0.751, "PBEsol": 0.752, "LDA": 1.009, "one-shot HSE06": 0.674, "spread_as_percent_of_the_main_value": 34}, "the_compound's_usual_phase": "monoclinic (P2₁/c)", "the_film's_energy_over_that_phase's_crystal_meV_per_cation": {"r²SCAN+rVV10": 461.4, "r²SCAN": 433.3, "PBEsol": 387.3, "LDA": 381.6, "one-shot HSE06": 405.8}, "its_own_crystal's_part_of_that_meV_per_cation": {"r²SCAN+rVV10": 200.0, "r²SCAN": 236.3, "PBEsol": 189.9, "LDA": 116.8, "one-shot HSE06": 228.9}}, "r²SCAN+rVV10_stress": {"about": "The film's stress beyond its crystal's, as the mean of its two faces. It's positive where a face would shrink, and x is along the cell's first axis.", "surface_stress_N_per_m": {"xx": 5.9, "yy": 5.89, "xy": -0.01}, "the_crystal's_own_GPa": {"xx": -10.34, "yy": -10.36, "xy": -0.03}}, "levels_eV": {"the_top's_vacuum_over_the_bottom's": {"r²SCAN+rVV10": 0.0, "r²SCAN": 0.0, "PBEsol": 0.0, "LDA": 0.0}, "about_the_edges": "Against the vacuum beside each face. The film's own edges are its last filled and first empty levels, wherever in the film they lie. The crystal's edges are those of the bulk, placed by the mean potential at the middle layers' cations, so they leave out surface states and confinement.", "the_film's_own_edges": {"r²SCAN+rVV10": {"top": {"ionisation_energy": 7.52, "electron_affinity": 3.37}, "bottom": {"ionisation_energy": 7.52, "electron_affinity": 3.37}, "gap": 4.15}, "one-shot HSE06": {"top": {"ionisation_energy": 8.23, "electron_affinity": 2.88}, "bottom": {"ionisation_energy": 8.23, "electron_affinity": 2.88}, "gap": 5.35}}, "the_crystal's_edges": {"r²SCAN+rVV10": {"top": {"ionisation_energy": 7.47, "electron_affinity": 3.5}, "bottom": {"ionisation_energy": 7.47, "electron_affinity": 3.5}, "gap": 3.98}, "one-shot HSE06": {"top": {"ionisation_energy": 8.17, "electron_affinity": 3.0}, "bottom": {"ionisation_energy": 8.17, "electron_affinity": 3.0}, "gap": 5.17}}}, "r²SCAN+rVV10_structure": {"about": "Coordinations are Hoppe's effective ones, with their weighted bond lengths. An anion's charge is Bader's, with its hydrogens'. A face's anions are those down to 1.2 Å under its outer layer of cations.", "space_group_within_0.05_A": "P-3m1", "its_cut_leaves_two_like_faces": true, "the_crystal": {"coordination": 7.9, "bond_A": 2.18, "bader_charge_e": 2.71, "anions": ["8 O on 4 cations at 2.18 Å, -1.36 e"]}, "layers_of_cations_from_the_top": {"coordination": [7.0, 7.9, 7.9, 7.9, 7.0], "bond_A": [2.177, 2.178, 2.181, 2.178, 2.177], "bader_charge_e": [2.69, 2.71, 2.71, 2.71, 2.69]}, "spacings_between_them_A": [3.006, 3.055, 3.055, 3.006], "their_changes_from_the_crystal's_percent": [-1.3, 0.3, 0.3, -1.3], "each_face's_anions_and_any_foreign_ones_inside": {"top": ["4 O on 3 cations at 2.18 Å, -1.34 e", "4 O on 4 cations at 2.17 Å, -1.35 e"], "bottom": ["4 O on 3 cations at 2.18 Å, -1.34 e", "4 O on 4 cations at 2.17 Å, -1.35 e"]}, "cell_A": [[6.968, 0.0, 0.0], [3.484, 6.035, 0.0], [0.0, 0.0, 27.8]], "fractional_positions": {"O": "0.5000 0.5000 0.7486; 0.0000 0.0000 0.7486; 0.5000 0.0000 0.7486; 0.0000 0.5000 0.7486; 0.6667 0.6667 0.6898; 0.1667 0.1667 0.6898; 0.1667 0.6667 0.6898; 0.6667 0.1667 0.6898; 0.8333 0.8333 0.6383; 0.3333 0.3333 0.6383; 0.8333 0.3333 0.6383; 0.3333 0.8333 0.6383; 0.0000 0.0000 0.5816; 0.5000 0.5000 0.5816; 0.5000 0.0000 0.5816; 0.0000 0.5000 0.5816; 0.1667 0.1667 0.5283; 0.6667 0.6667 0.5283; 0.1667 0.6667 0.5283; 0.6667 0.1667 0.5283; 0.3333 0.3333 0.4717; 0.8333 0.8333 0.4717; 0.8333 0.3333 0.4717; 0.3333 0.8333 0.4717; 0.5000 0.5000 0.4184; 0.0000 0.0000 0.4184; 0.5000 0.0000 0.4184; 0.0000 0.5000 0.4184; 0.6667 0.6667 0.3617; 0.1667 0.1667 0.3617; 0.1667 0.6667 0.3617; 0.6667 0.1667 0.3617; 0.8333 0.8333 0.3102; 0.3333 0.3333 0.3102; 0.8333 0.3333 0.3102; 0.3333 0.8333 0.3102; 0.5000 0.5000 0.2514; 0.0000 0.0000 0.2514; 0.5000 0.0000 0.2514; 0.0000 0.5000 0.2514", "Zr": "0.3333 0.3333 0.7180; 0.3333 0.8333 0.7180; 0.8333 0.3333 0.7180; 0.8333 0.8333 0.7180; 0.6667 0.6667 0.6099; 0.6667 0.1667 0.6099; 0.1667 0.6667 0.6099; 0.1667 0.1667 0.6099; 0.0000 0.0000 0.5000; 0.0000 0.5000 0.5000; 0.5000 0.0000 0.5000; 0.5000 0.5000 0.5000; 0.3333 0.3333 0.3901; 0.3333 0.8333 0.3901; 0.8333 0.3333 0.3901; 0.8333 0.8333 0.3901; 0.6667 0.6667 0.2820; 0.6667 0.1667 0.2820; 0.1667 0.6667 0.2820; 0.1667 0.1667 0.2820"}}, "run_times": ["a crystal's r²SCAN+rVV10 relaxation in VASP, with steps from PET-MAD, 3 runs (12 atoms): 330 to 578 s each on 8 vCPUs (Intel Xeon).", "a search of the faces with the learned potential PET-MAD, 2 runs (60 atoms): 338 to 359 s each on 16 vCPUs (Intel Xeon).", "a film's r²SCAN+rVV10 relaxation in VASP, with steps from PET-MAD, 4 runs (60 atoms): 451 to 2,150 s each on 16 vCPUs (AMD EPYC, Intel Xeon).", "relaxations with the learned potential PET-MAD, 2 runs (60 atoms): 74 to 75 s each on 8 vCPUs (AMD EPYC, Intel Xeon).", "a film's single points in VASP, in r²SCAN+rVV10, r²SCAN, PBEsol and the LDA, with Bader's charges by critic2 (60 atoms): 945 s on 16 vCPUs (AMD EPYC).", "a film's one-shot HSE06 single point in VASP, after one in r²SCAN+rVV10 (60 atoms): 1,352 s on 16 vCPUs (Intel Xeon).", "a crystal's single points in VASP, in r²SCAN+rVV10, r²SCAN, PBEsol and the LDA, with Bader's charges by critic2, 3 runs (12 atoms): 186 to 314 s each on 8 vCPUs (AMD EPYC, Intel Xeon).", "a crystal's one-shot HSE06 single point in VASP, after one in r²SCAN+rVV10, 4 runs (12 atoms): 185 to 311 s each on 8 vCPUs (AMD EPYC).", "a crystal's r²SCAN+rVV10 relaxation in VASP, with steps from PET-MAD, 10 runs (12 to 24 atoms): 274 to 1,537 s each on 16 vCPUs (AMD EPYC, Intel Xeon).", "a crystal's single points in VASP, in r²SCAN+rVV10, r²SCAN, PBEsol and the LDA, with Bader's charges by critic2 (12 atoms): 179 s on 16 vCPUs (AMD EPYC)."]}